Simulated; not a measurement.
{"formula": "K2SiO3", "space_group": "P2_1/c", "property": "formation and cohesive energy", "units": {"formation energy": "eV per atom", "cohesive energy": "eV per atom"}, "notes": ["The measured volume is a single paper's, mostly at room temperature, and other papers' can differ from it by 1 or 2%.", "These energies are for 0 K, without zero-point motion, and without spin–orbit coupling unless their method names it.", "The starting structure is a measured one from the Crystallography Open Database, with 72 atoms in the primitive cell.", "A method without structure_from relaxed the crystal itself. Its time sums all of its runs on this crystal, with any search of magnetic orders. A method with structure_from starts from that ground state, whose runs its time leaves out, and so does one with relaxed_again_from, which then relaxes the crystal by its own method. Runs on elements and free atoms, which many crystals share, are mostly left out too. Machines differ, so like runs' times can differ severalfold. K-points are counted before symmetry."], "caution": "Some of these results are doubtful; see the notes after them.", "calculated": {"learned potentials": [{"method": "MACE-MPA-0 (a learned potential that was trained on PBE), at its own relaxed structure and not DFT's", "program": "UPET 0.3.1; MACE 0.3.16; ASE 3.30", "values": {"formation energy": -2.287}, "vCPU_hours": 0.98, "longest_run": "The learned potentials MACE-MPA-0, PET-MAD, PET-OMat and PET-OMATPES, relaxation in each (72 atoms): 2.4 min on 4 vCPUs (Intel Xeon)", "time_is_shared_with": ["PET-MAD", "PET-OMATPES", "PET-OMat"]}, {"method": "PET-MAD (a learned potential that was trained on r²SCAN), at its own relaxed structure and not DFT's", "program": "UPET 0.3.1; MACE 0.3.16; ASE 3.30", "values": {"formation energy": -2.544}, "vCPU_hours": 0.98, "longest_run": "The learned potentials MACE-MPA-0, PET-MAD, PET-OMat and PET-OMATPES, relaxation in each (72 atoms): 2.4 min on 4 vCPUs (Intel Xeon)", "time_is_shared_with": ["PET-OMATPES", "PET-OMat", "MACE-MPA-0"]}, {"method": "PET-OMat (a learned potential that was trained on PBE), at its own relaxed structure and not DFT's", "program": "UPET 0.3.1; MACE 0.3.16; ASE 3.30", "values": {"formation energy": -2.326}, "vCPU_hours": 0.98, "longest_run": "The learned potentials MACE-MPA-0, PET-MAD, PET-OMat and PET-OMATPES, relaxation in each (72 atoms): 2.4 min on 4 vCPUs (Intel Xeon)", "time_is_shared_with": ["PET-MAD", "PET-OMATPES", "MACE-MPA-0"]}, {"method": "PET-OMATPES (a learned potential that was trained on r²SCAN), at its own relaxed structure and not DFT's", "program": "UPET 0.3.1; MACE 0.3.16; ASE 3.30", "values": {"formation energy": -2.548}, "vCPU_hours": 0.98, "longest_run": "The learned potentials MACE-MPA-0, PET-MAD, PET-OMat and PET-OMATPES, relaxation in each (72 atoms): 2.4 min on 4 vCPUs (Intel Xeon)", "time_is_shared_with": ["PET-MAD", "PET-OMat", "MACE-MPA-0"]}], "the local density approximation": [{"method": "LDA", "program": "our DFT code", "notes": ["Its PAW files were made for PBE, and in tests two programs' LDA formation energies typically differed by 0.01 eV per atom, and by 0.02 in oxides."], "values": {"formation energy": -2.62}, "volume_above_measured_percent": -6.8, "vCPU_hours": 1.2, "longest_run": "Our DFT code, LDA single point with band energies (72 atoms, 8 k-points, bands at 37 k-points): 71 s on 16 vCPUs (Intel Xeon)"}], "GGAs": [{"method": "BLYP", "program": "our DFT code", "caution": "Some of these results are doubtful; see the notes after them.", "values": {"formation energy": -2.417}, "volume_above_measured_percent": 9.3, "vCPU_hours": 1.1, "longest_run": "Our DFT code, BLYP single point with band energies (72 atoms, 8 k-points, bands at 28 k-points): 66 s on 16 vCPUs (AMD EPYC)"}, {"method": "PBE", "program": "VASP 6.6.1", "caution": "Some of these results are doubtful; see the notes after them.", "values": {"formation energy": -2.319}, "volume_above_measured_percent": 5.5}, {"method": "PBE", "program": "our DFT code", "caution": "Some of these results are doubtful; see the notes after them.", "values": {"formation energy": -2.319}, "volume_above_measured_percent": 5.8, "vCPU_hours": 1.5, "longest_run": "Our DFT code, PBE relaxation (72 atoms, 8 k-points, 9 steps): 2.3 min on 16 vCPUs (Intel Xeon)"}, {"method": "PBEsol", "program": "our DFT code", "values": {"formation energy": -2.382}, "volume_above_measured_percent": -1.0, "vCPU_hours": 1.7, "longest_run": "Our DFT code, PBEsol single point (72 atoms, 45 k-points): 4.0 min on 16 vCPUs (Intel Xeon)"}, {"method": "PBEsol", "program": "VASP 6.6.1", "values": {"formation energy": -2.384}, "volume_above_measured_percent": -1.0}, {"method": "revPBE", "program": "our DFT code", "caution": "Some of these results are doubtful; see the notes after them.", "values": {"formation energy": -2.199}, "volume_above_measured_percent": 11.4, "vCPU_hours": 1.4, "longest_run": "Our DFT code, revPBE relaxation (72 atoms, 8 k-points, 9 steps): 65 s on 16 vCPUs (Intel Xeon)"}, {"method": "RPBE", "program": "our DFT code", "caution": "Some of these results are doubtful; see the notes after them.", "values": {"formation energy": -2.19}, "volume_above_measured_percent": 12.5, "vCPU_hours": 1.1, "longest_run": "Our DFT code, RPBE single point (72 atoms, 45 k-points): 66 s on 16 vCPUs (AMD EPYC)"}], "GGAs with dispersion forces": [{"method": "BEEF-vdW", "program": "VASP 6.6.1", "values": {"formation energy": -2.363}, "volume_above_measured_percent": 5.3}, {"method": "optB86b-vdW", "program": "VASP 6.6.1", "values": {"formation energy": -2.471}, "volume_above_measured_percent": -0.9}, {"method": "optB88-vdW", "program": "VASP 6.6.1", "values": {"formation energy": -2.538}, "volume_above_measured_percent": -0.7}, {"method": "PBE+D3", "program": "our DFT code", "values": {"formation energy": -2.407}, "volume_above_measured_percent": -0.4, "vCPU_hours": 1.6, "longest_run": "Our DFT code, PBE+D3 single point with band energies (72 atoms, 8 k-points, bands at 37 k-points): 1.7 min on 16 vCPUs (Intel Xeon)"}, {"method": "rev-vdW-DF2", "program": "VASP 6.6.1", "values": {"formation energy": -2.452}, "volume_above_measured_percent": -0.5}, {"method": "revPBE+D3", "program": "our DFT code", "values": {"formation energy": -2.359}, "volume_above_measured_percent": 0.7, "vCPU_hours": 2.0, "longest_run": "Our DFT code, revPBE+D3 single point with band energies (72 atoms, 8 k-points, bands at 37 k-points): 4.6 min on 16 vCPUs (Intel Xeon)"}, {"method": "rVV10", "program": "VASP 6.6.1", "values": {"formation energy": -2.463}, "volume_above_measured_percent": -0.1}, {"method": "vdW-DF-cx", "program": "VASP 6.6.1", "values": {"formation energy": -2.42}, "volume_above_measured_percent": -0.4}, {"method": "vdW-DF2", "program": "VASP 6.6.1", "values": {"formation energy": -2.549}, "volume_above_measured_percent": 3.9}, {"method": "vdW-DF3-opt2", "program": "VASP 6.6.1", "values": {"formation energy": -2.481}, "volume_above_measured_percent": -1.5}, {"method": "BEEF-vdW, with its ensemble's spread", "program": "VASP 6.6.1", "relaxed_again_from": "r²SCAN", "uncertainty_of_the_calculation": {"formation energy": 0.22}, "values": {"formation energy": -2.363}}], "meta-GGAs": [{"method": "LAK", "program": "VASP 6.6.1", "values": {"formation energy": -2.548}, "volume_above_measured_percent": -1.5}, {"method": "MS2", "program": "VASP 6.6.1", "values": {"formation energy": -2.369}, "volume_above_measured_percent": -0.3}, {"method": "revTPSS", "program": "VASP 6.6.1", "notes": ["In our tests this functional took one or more elements, which it isn't run on, to energies that seem too low by over 0.1 eV per atom. A compound could do the same."], "values": {"formation energy": -2.358}, "volume_above_measured_percent": 2.4}, {"method": "r²SCAN", "program": "our DFT code", "values": {"formation energy": -2.532, "cohesive energy": 5.01}, "volume_above_measured_percent": -0.6, "vCPU_hours": 1.4, "longest_run": "Our DFT code, r²SCAN single point with band energies (72 atoms, 8 k-points, bands at 37 k-points): 86 s on 16 vCPUs (AMD EPYC)"}, {"method": "r²SCAN", "program": "VASP 6.6.1", "values": {"formation energy": -2.535, "cohesive energy": 5.0}, "volume_above_measured_percent": -0.7}, {"method": "r²SCAN+D3", "program": "our DFT code", "values": {"formation energy": -2.578}, "volume_above_measured_percent": -2.6, "vCPU_hours": 1.5, "longest_run": "Our DFT code, r²SCAN+D3 single point with band energies (72 atoms, 8 k-points, bands at 37 k-points): 1.8 min on 16 vCPUs (Intel Xeon)"}, {"method": "r²SCAN+D4", "program": "our DFT code", "values": {"formation energy": -2.553}, "volume_above_measured_percent": -1.7, "vCPU_hours": 1.4, "longest_run": "Our DFT code, r²SCAN+D4 single point with band energies (72 atoms, 8 k-points, bands at 37 k-points): 95 s on 16 vCPUs (Intel Xeon)"}, {"method": "r²SCAN+rVV10", "program": "our DFT code", "values": {"formation energy": -2.572, "cohesive energy": 5.11}, "volume_above_measured_percent": -2.6, "vCPU_hours": 1.1, "longest_run": "Our DFT code, r²SCAN+rVV10 single point with band energies (72 atoms, 8 k-points, bands at 20 k-points): 60 s on 16 vCPUs (AMD EPYC)"}, {"method": "SCAN", "program": "VASP 6.6.1", "values": {"formation energy": -2.558}, "volume_above_measured_percent": -1.8}], "hybrid functionals": [{"method": "B3LYP", "program": "our DFT code", "caution": "Some of these results are doubtful; see the notes after them.", "values": {"formation energy": -2.523}, "volume_above_measured_percent": 5.4, "vCPU_hours": 4.0, "longest_run": "Our DFT code, B3LYP relaxation (72 atoms, 4 k-points, 11 steps): 3.5 min on 32 vCPUs (Intel Xeon)"}, {"method": "HSE06", "program": "our DFT code", "caution": "Some of these results are doubtful; see the notes after them.", "values": {"formation energy": -2.395}, "volume_above_measured_percent": 2.7, "vCPU_hours": 4.3, "longest_run": "Our DFT code, HSE06 relaxation (72 atoms, 4 k-points, 8 steps): 4.0 min on 32 vCPUs (AMD EPYC)"}, {"method": "HSE06", "program": "VASP 6.6.1", "caution": "Some of these results are doubtful; see the notes after them.", "values": {"formation energy": -2.399}, "volume_above_measured_percent": 2.6}, {"method": "HSE06+D3", "program": "our DFT code", "values": {"formation energy": -2.51}, "volume_above_measured_percent": -4.3, "vCPU_hours": 2.8, "longest_run": "Our DFT code, HSE06+D3 relaxation (72 atoms, 4 k-points, 5 steps): 2.0 min on 32 vCPUs (AMD EPYC)"}, {"method": "HSEsol", "program": "our DFT code", "values": {"formation energy": -2.46}, "volume_above_measured_percent": -2.6, "vCPU_hours": 9.9, "longest_run": "Our DFT code, HSEsol relaxation (72 atoms, 4 k-points, 6 steps): 11 min on 32 vCPUs (AMD EPYC)"}, {"method": "PBE0", "program": "our DFT code", "caution": "Some of these results are doubtful; see the notes after them.", "values": {"formation energy": -2.407}, "volume_above_measured_percent": 2.6, "vCPU_hours": 4.3, "longest_run": "Our DFT code, PBE0 relaxation (72 atoms, 4 k-points, 8 steps): 4.1 min on 32 vCPUs (AMD EPYC)"}, {"method": "r²SCAN0", "program": "our DFT code", "values": {"formation energy": -2.556}, "volume_above_measured_percent": -1.8, "vCPU_hours": 3.5, "longest_run": "Our DFT code, r²SCAN single point with band energies (72 atoms, 8 k-points, bands at 37 k-points): 2.4 min on 16 vCPUs (AMD EPYC)"}, {"method": "r²SCANh", "program": "our DFT code", "values": {"formation energy": -2.542}, "volume_above_measured_percent": -1.1, "vCPU_hours": 3.7, "longest_run": "Our DFT code, r²SCAN single point with band energies (72 atoms, 8 k-points, bands at 37 k-points): 2.5 min on 16 vCPUs (AMD EPYC)"}]}, "without_a_value": [{"methods": ["AM05 in VASP"], "why": "It ran, and gave no value of this that we count. Its report says: Elemental O couldn't be calculated in AM05, so there is no formation energy."}, {"methods": ["r²SCAN in ABINIT"], "why": "It gave no result. Our own script stopped ABINIT's run of band energies, because its log had been silent for 30 minutes. But ABINIT logs only the first k-point of such a run, so it was probably still working. That is listed as an error, though the stop was ours."}, {"methods": ["r²SCAN-L in VASP"], "why": "Our set-up doesn't run it."}, {"methods": ["OFR2 in VASP"], "why": "Our set-up doesn't run it."}, {"methods": ["AFQMC on cohesion, on r²SCAN in our DFT code"], "why": "Our set-up doesn't run it: Its cell has over 96 electrons to be walked, which is too many for the memory that a run is given here, in the larger basis that a cohesive energy needs."}, {"methods": ["diffusion Monte Carlo on cohesion, on r²SCAN in our DFT code"], "why": "Our set-up doesn't run it: The orbitals of this crystal for diffusion Monte Carlo could need more than the 108 GiB of memory that it is given here."}, {"methods": ["the RPA on formation and cohesion, on r²SCAN in our DFT code"], "why": "Our set-up doesn't run it: For the cell of this crystal, with 72 atoms in 1202 Å³, one of the RPA's runs could outlast the 20 hours on 32 vCPUs that a run is given here. The time also goes by a cell's electrons and its symmetry."}], "notes_on_the_results": {"notes_on_several_methods": [{"methods": ["BLYP", "PBE", "revPBE", "RPBE", "B3LYP", "HSE06", "PBE0"], "note": "Its relaxation moved far from the starting structure, so its bonding may differ from the real crystal's."}]}}